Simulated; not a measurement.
{"step": "HI* → H* + I*", "covered_by": "I*, 10 in the cell, or 6.8 a nm²", "face": "θ-CuAl₂(001)", "about": "Part of a network of reactions for the thermal atomic layer deposition of CuAl2 on itself. The slab was cut from the crystal at rev-vdW-DF2's lattice (a = 6.044, c = 4.870 Å), and is 7.1 Å thick, with its lowest 55% of atoms held and Al outermost. In rev-vdW-DF2 it had the lowest surface energy of 29 endings of 9 low-index faces that aren't polar, each in its smallest cell, at chemical potentials midway between those of the film's equilibria with its two neighbouring solids. In rev-vdW-DF2's tests of this slab with Cl, CO and an adatom, a finer k-mesh than the energies' moved an energy of adsorption by up to 0.07 eV (5.8%), a wider cell (where the site was the same) by 0.02 eV (1.8%), and more held layers by 0.10 eV (8.0%), where the percentages are of those energies' mean size. The film is taken to be this form of the crystal, though it may grow in another, or be amorphous.", "method": "Plane-wave PAW DFT in our DFT code. rev-vdW-DF2 made the structures and vibrations, from starts that learned potentials proposed, and r²SCAN+rVV10, optB88-vdW and RPBE are single points on those structures. optB88-vdW is close kin to rev-vdW-DF2, so their agreement shows little. RPBE has no dispersion, so it binds large fragments too weakly, to the slab and to each other. A star marks what is adsorbed. Energies are electronic, with no zero-point energy unless they say so. PET-MAD ran with D3 dispersion. The slab is Al64Cu24, with its lowest 48 atoms held, in a cell of 1.46 nm² by 25 Å, with a dipole correction. Its k-mesh is 3×3 for structures and 3×3 for energies, which are extrapolated from a Gaussian smearing of 0.2 eV. Each energy had a search for lower electronic states. rev-vdW-DF2's also tested for a magnet, and the other methods have spin only where it found one. In a bond or a structure the slab's atoms are marked (s) and the layer's (l), and z is from the slab's highest atom under the layer alone. Atoms count as bonded within 1.22 times the sum of their covalent radii plus 0.1 Å, and hollows of different stacking aren't told apart. Wavenumbers are with the slab held still, so by the reduced mass the stretch of a bond to one of its atoms is too low, by up to about half where that atom is much the lighter. The layer is held still too, so the stretch of a heavy atom's bond to one of its light atoms can be several times too low. The layer's copies are spectators, and whatever the equation names is added to them. Every structure has that same count, which stay whole on the slab but are arranged anew, and its energy is taken against the layer alone, as its own search arranged it, which needn't be the lowest way. What is added can squeeze the spectators into the rest of a small cell, which can cost more than on a wide face at this coverage. Only a metal atom that is added, bare or in a complex, may bond to spectators, and not if one of its ligands is their like. Any other bond to one counts as another species, and so as another step. Whether such a layer would form, or last at a process's temperature, isn't tested here. Each reactant and product is at its lowest found, in a cell of its own with the whole layer.", "the_layer_alone_in_rev-vdW-DF2": {"copies_by_their_bonds": {"I to 1 Al": 5, "I to 2 Al": 3, "I to 3 Al": 2}}, "search": "The learned potential PET-MAD began 18 scans and 40 guesses with the bonds half made, tried tops in 80 further arrangements of the spectators, and refined the lowest. DFT tried 2 of its lowest paths, and a lower one may exist. Moves between sites, of the spectators too, are taken to be faster than the step.", "known_errors": ["Against 15 barriers of small molecules on Ru, Rh, Ir and NiAl, derived from measurements (three are those of functionals that match molecular beams, one of them RPBE), the mean absolute error was 0.41 eV (46% of the mean size) in rev-vdW-DF2, 0.50 (55%) in r²SCAN+rVV10, 0.35 (39%) in optB88-vdW and 0.16 (18%) in RPBE. On average rev-vdW-DF2 put the 7 from the gas 0.56 eV (77%) too low, the 5 splittings on the surface 0.29 eV (31%) too low and the 3 recombinations 0.28 eV (22%) too high. In rev-vdW-DF2, 29 differences between them of over 0.2 eV (0.87 on average) were 58% off, and 86% had the right sign. So rev-vdW-DF2 missed our pass mark (0.2 eV and 25%, with differences under 50% off and 85% right in sign). RPBE met it. Trends between faces are barely tested. No measured case had a halogen, a precursor or a large ligand, or was on Mo or a silicide.", "That check is of clean faces. Among spectators only two values were checked, water's binding among O on Ru and CO's barrier to burning among O on Rh (with 0.44 of a layer, against the measured 0.5), and the mean absolute error was 0.18 eV (20% of the mean size) in rev-vdW-DF2, 0.33 (37%) in r²SCAN+rVV10, 0.18 (21%) in optB88-vdW and 0.27 (30%) in RPBE. These are too few for a pass.", "A lower arrangement may exist. A fragment that is no step's reactant has seldom had such a start.", "Of 161 random states and tops on covered faces, a search twice as long from another seed found one lower by over 0.1 eV for 29 (18%), by 1.12 eV at most, and only a higher one for 25. It found one for 1 of the 2 that had none.", "In 14 random cases with no spin in the narrower cells, VASP's r²SCAN+rVV10 gave the saddles' heights over their two ends within 0.008 eV of this program's on average (1.0% of their mean size), and 0.04 eV at worst."], "outcome": "The top is a saddle that was converged on DFT's forces, with a negative curvature along its mode. DFT relaxations from its two sides gave the structures before and after it. Those could stop at 0.05 eV/Å, so either may be a shelf and no true minimum.", "top_above_the_reactants_eV": {"covered": {"rev-vdW-DF2": 0.71, "r²SCAN+rVV10": 0.75, "optB88-vdW": 0.81, "RPBE": 1.15, "range": "0.44 eV, 51% of their mean size (0.10 eV without RPBE)"}, "clean": {"rev-vdW-DF2": 0.05, "r²SCAN+rVV10": 0.03, "optB88-vdW": 0.07, "RPBE": 0.14}}, "top_above_the_free_molecule_eV": {"covered": {"rev-vdW-DF2": 0.46, "r²SCAN+rVV10": 0.47, "optB88-vdW": 0.5, "RPBE": 1.24, "range": "0.78 eV, 117% of their mean size (0.04 eV without RPBE)", "signs": "agree"}, "clean": {"rev-vdW-DF2": -0.28, "r²SCAN+rVV10": -0.28, "optB88-vdW": -0.29, "RPBE": 0.14}}, "top_above_the_products_eV": {"covered": {"rev-vdW-DF2": 0.94, "r²SCAN+rVV10": 1.1, "optB88-vdW": 1.12, "RPBE": 0.74, "range": "0.38 eV, 39% of their mean size (0.18 eV without RPBE)"}, "clean": {"rev-vdW-DF2": 1.53, "r²SCAN+rVV10": 1.68, "optB88-vdW": 1.6, "RPBE": 1.52}}, "reaction_energy_eV": {"covered": {"rev-vdW-DF2": -0.22, "r²SCAN+rVV10": -0.35, "optB88-vdW": -0.31, "RPBE": 0.41, "range": "0.76 eV, 236% of their mean size (0.13 eV without RPBE)", "signs": "differ, but only by RPBE's"}, "clean": {"rev-vdW-DF2": -1.47, "r²SCAN+rVV10": -1.65, "optB88-vdW": -1.53, "RPBE": -1.38}}, "rates": {"about": "By transition-state theory, at kT/h over the highest in free energy of the top and the two sides, with no tunnelling, diffusion or count of equivalent paths. Where two fragments meet, a constant is per site, and is to be multiplied by both coverages. The adsorbate's atoms vibrate harmonically on a rigid slab, with imaginary modes and those under 50 cm⁻¹ raised to that, which understates the entropy of what is loosely bound. They leave out the layer's own vibrations and the entropy of its arrangements.", "°C": [200, 300, 400], "forward": {"rev-vdW-DF2_zero_point_change_to_the_top_eV": -0.07, "rev-vdW-DF2_prefactor_over_the_top_at_300_°C_per_s": "1.6e+12", "log10_rate_constant_per_s": {"rev-vdW-DF2": [5.3, 6.5, 7.4], "r²SCAN+rVV10": [5.0, 6.2, 7.1], "optB88-vdW": [4.3, 5.7, 6.7], "RPBE": [0.7, 2.7, 4.1], "range": [4.6, 3.8, 3.3], "range_without_RPBE": [1.0, 0.8, 0.7]}}, "backward": {"rev-vdW-DF2_zero_point_change_to_the_top_eV": -0.09, "rev-vdW-DF2_prefactor_over_the_top_at_300_°C_per_s": "3.4e+13", "log10_rate_constant_per_s": {"rev-vdW-DF2": [4.4, 6.0, 7.2], "r²SCAN+rVV10": [2.7, 4.6, 6.0], "optB88-vdW": [2.5, 4.5, 5.9], "RPBE": [6.4, 7.8, 8.7], "range": [3.9, 3.3, 2.8], "range_without_RPBE": [1.9, 1.5, 1.3]}}, "from_the_gas": {"about": "Of an ideal gas that is trapped at every collision, and then either leaves or takes this step, on 15 sites a nm². It assumes a free way to where the path begins, which may be a ready hole in the layer, so the real chance may be orders of magnitude lower.", "collisions_per_site_and_s_at_10_Pa": [7100.0, 6500.0, 6000.0], "log10_chance_per_collision_if_the_way_in_is_free": {"rev-vdW-DF2": [-6.9, -6.0, -5.3], "r²SCAN+rVV10": [-6.9, -6.0, -5.4], "optB88-vdW": [-7.3, -6.3, -5.6], "RPBE": [-15.2, -12.8, -11.2], "range": [8.3, 6.8, 5.9], "range_without_RPBE": [0.4, 0.3, 0.3]}}}, "in_rev-vdW-DF2": {"apart": {"HI*": "it lies clear of the slab", "H*": "H to 2 Al", "I*": "I to 3 Al"}, "along_the_path": {"before": {"eV_against_the_top_on_the_structures_mesh": -0.61, "parting_I1–H2_Å": 1.65, "bonded": "it lies clear of the slab"}, "top": {"eV_against_the_top_on_the_structures_mesh": 0.0, "parting_I1–H2_Å": 2.1, "bonded": "H to 1 Al"}, "after": {"eV_against_the_top_on_the_structures_mesh": -0.28, "parting_I1–H2_Å": 3.6, "bonded": "H to 3 Al"}}, "at_the_top": {"bonds_to_the_slab_Å": {"H2–Al(s)": [1.88]}, "own_bonds_Å": {"I1–H2": 2.1}, "bader_charge_e": -0.64, "bader_charges_e": {"I1": -0.25, "H2": -0.39}, "work_function_eV": {"the_layer_alone": 4.96, "with_it": 5.14}, "wavenumbers_cm-1": "571i 44 64 80 616 710", "to_the_nearest_spectators_Å": ["I1–I(l) 3.58", "I1–I(l) 3.64", "I1–I(l) 3.65"], "structure_Å": "I1 0.00 0.00 3.79; H2 0.07 0.04 1.69; Al(s) 0.48 0.83 0.03; I(l) -2.18 -2.23 2.02; I(l) -2.51 1.97 2.04; I(l) 3.33 0.09 2.30"}}, "doubts": ["Some of these results are doubtful; see the notes after them."], "notes_on_the_results": {"doubts": ["In rev-vdW-DF2 1 of 5 starts of HI* on the clean face didn't stay as they were. The lowest of those became H* + I*, 1.44 eV below the given state, which may be short-lived.", "H*, with the layer, moves an atom of the slab by about 0.78 Å, so it doesn't simply lie on the face as that was cut.", "I*, with the layer, moves an atom of the slab by about 1.59 Å, so it doesn't simply lie on the face as that was cut.", "The top, with the layer, moves an atom of the slab by about 0.88 Å, so it doesn't simply lie on the face as that was cut.", "Past the top one product has yet to bond to the surface. DFT didn't follow the rest of the way, so the barrier may be too low."]}, "run_times": ["a search for a fragment's layers with the learned potential PET-MAD (104 atoms): 2,103 s on 16 vCPUs (AMD EPYC).", "anneals by molecular dynamics, and relaxations with a learned potential, and not DFT (98 atoms): 121 s on one shared H100.", "relaxations with a learned potential, and not DFT (98 atoms): 1 s on one shared H100.", "rev-vdW-DF2 relaxation of a slab in our DFT code, 5 runs (98 atoms): 152 to 345 s each on 16 vCPUs (AMD EPYC, Intel Xeon).", "rev-vdW-DF2 single point on a slab in our DFT code, with a search for lower electronic states, 4 runs (98 to 100 atoms): 34 to 373 s each on 16 vCPUs (AMD EPYC).", "a search for a fragment's poses with the learned potential PET-MAD (90 atoms): 106 s on 16 vCPUs (AMD EPYC).", "a search for a step's saddles with the learned potential PET-MAD, 2 runs (90 to 100 atoms): 799 to 1,882 s each on 16 vCPUs (AMD EPYC, Intel Xeon).", "a search for a fragment's poses among spectators with the learned potential PET-MAD (100 atoms): 793 s on 16 vCPUs (AMD EPYC).", "rev-vdW-DF2 search for a saddle and its ends in our DFT code, with the learned potential PET-MAD choosing the steps (100 atoms): 2,336 s on 16 vCPUs (Intel Xeon).", "r²SCAN+rVV10 single point on a slab in our DFT code, with a search for lower electronic states, 2 runs (98 to 100 atoms): 141 to 194 s each on 16 vCPUs (AMD EPYC).", "optB88-vdW single point on a slab in our DFT code, with a search for lower electronic states, 2 runs (98 to 100 atoms): 111 to 175 s each on 16 vCPUs (Intel Xeon).", "RPBE single point on a slab in our DFT code, with a search for lower electronic states, 2 runs (98 to 100 atoms): 36 to 87 s each on 16 vCPUs (AMD EPYC, Intel Xeon).", "rev-vdW-DF2 force constants of an adsorbate by finite differences in our DFT code (100 atoms): 1,308 s on 16 vCPUs (Intel Xeon)."]}